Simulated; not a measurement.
{"formula": "Cd2SnO4", "space_group": "Pbam", "property": "orbital make-up of the electronic states", "method": {"name": "r²SCAN, with Löwdin's projections of the states", "program": "our DFT code", "known_error": "In our tests on 61 crystals, our DFT code and VASP agreed within 0.05 eV on a centre and 1 point on a share nine times in ten, but another choice of orbitals often changes a share by 10 to 60% of itself, and typically moves a centre by 0.1 eV, or by 0.3 for an early metal's d and 0.7 for a metal's p."}, "notes": ["Our DFT code projects the states on free atoms' orbitals, made orthogonal by Löwdin's method, and our own script averages over energy, so counts and shares are approximate.", "A shell's centre is the mean energy of the middle 80% of its filled states, over all its element's atoms, and its marks are the means around their 10% and 90% points. Its count includes its share of the bonds, so a formally empty shell has one too.", "What a shell has below the lowest energy that is counted, as in the 2s bands of N, O and F, is left out, so its count can be short.", "In our tests against measurement (in arXiv:1505.05245 and arXiv:2007.11150), r²SCAN put the d states of Zn and Cd 1.6 to 3.2 eV too high.", "Energies are from the valence-band top, and states are counted down to −12 eV, or −17 for Cd 4d and Sn 5s. A shell may have gaps between its marks, so its centre is a mean and needn't be a level. Weight in a distant band can pull a mark far out, and the centre too.", "The shares of the highest filled and the lowest empty state are means over any states that are degenerate with them. Those within 0.3 eV can differ, since a flatter band nearby can outweigh that state.", "These states are calculated without spin–orbit coupling, which would split Sn 5p.", "The remaining notes are on the crystal's structure and ground state.", "The gap of an oxide of Zn, Cd, In or tetravalent Sn in r²SCAN is often half the real one."], "caution": "Some of these results are doubtful; see the notes after them.", "values": {"filled_shells": {"Cd 4d": {"electrons_per_atom": 9.9, "centre_eV": -6.41, "lower_mark_eV": -7.0, "upper_mark_eV": -4.8}, "Sn 5s": {"electrons_per_atom": 0.7, "centre_eV": -6.04, "lower_mark_eV": -7.3, "upper_mark_eV": -4.8}, "Sn 5p": {"electrons_per_atom": 0.9, "centre_eV": -3.44, "lower_mark_eV": -5.8, "upper_mark_eV": -2.0}, "O 2p": {"electrons_per_atom": 5.2, "centre_eV": -2.15, "lower_mark_eV": -5.5, "upper_mark_eV": -0.4}}, "shares_within_0.3_eV_of_the_valence_band_top_percent": {"O 2p": 89, "Cd 4d": 9, "the rest": 2}, "shares_within_0.3_eV_of_the_conduction_band_bottom_percent": {"Sn 5s": 13, "O 2p": 8, "the rest": 78}, "shares_of_the_highest_filled_state_percent": {"O 2p": 88, "Cd 4d": 10, "the rest": 1}, "shares_of_the_lowest_empty_state_percent": {"Sn 5s": 14, "O 2p": 1, "the rest": 85}}, "structure": {"cell": {"a": 5.586, "b": 9.935, "c": 3.2}, "sites": [["Cd", "4g", 0.06, 0.3233, 0], ["Sn", "2b", 0, 0, 0.5], ["O", "4g", 0.2343, 0.0408, 0], ["O", "4h", 0.1361, 0.8082, 0.5]], "relaxed_in": "r²SCAN", "starting_structure": "a measured one from the Crystallography Open Database"}, "ground_state": {"method": "r²SCAN", "program": "our DFT code", "energy_above_hull_meV_per_atom": 0, "magnetic_order": "none"}, "notes_on_the_results": {"notes": ["The rest of the states lies in shells that aren't named, such as most elements' outer s, or in no orbital, as between the atoms. At the conduction-band bottom it is so large that the named shells are a poor description. Most metals' empty p shells aren't projected on, so their neighbours' counts and shares take in part of that weight."]}, "run_times": {"this_property": ["Our DFT code, r²SCAN single point with density of states (14 atoms, 120 k-points, 1,020-point k-mesh for the density of states): 18 s on 16 vCPUs (AMD EPYC)."]}}